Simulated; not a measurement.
{"step": "cyclo[CH2CH2CH2CHCH]* → cyclo[CH2CH2CHCHCH]* + H*", "face": "hexagonal MoSi₂(10-11)", "about": "Part of a network of reactions for the thermal atomic layer deposition of MoSi2 on itself. The slab was cut from the crystal at rev-vdW-DF2's lattice (a = 4.612, c = 6.600 Å), and is 6.8 Å thick, with its lowest 45% of atoms held and Si outermost. In rev-vdW-DF2 it had the lowest surface energy, by only 0.7%, of 24 endings of 6 low-index faces that aren't polar, each in its smallest cell, at chemical potentials midway between those of the film's equilibria with its two neighbouring solids. In rev-vdW-DF2's tests of this slab with Cl, CO and an adatom, a finer k-mesh than the energies' moved an energy of adsorption by up to 0.02 eV (1.5%), a wider cell (where the site was the same) by 0.02 eV (1.3%), and more held layers by 0.03 eV (2.0%), where the percentages are of those energies' mean size. The solid MoSi2 of a cycle's reactions is the usual form, against which this one's static energy is +0.028 eV an atom in rev-vdW-DF2. The film is taken to be this form of the crystal, though it may grow in another, or be amorphous.", "method": "Plane-wave PAW DFT in our DFT code. rev-vdW-DF2 made the structures and vibrations, from starts that learned potentials proposed, and r²SCAN+rVV10, optB88-vdW and RPBE are single points on those structures. optB88-vdW is close kin to rev-vdW-DF2, so their agreement shows little, and RPBE has no dispersion, so it binds large fragments too weakly. A star marks what is adsorbed. Each fragment is alone in its cell on a clean face, where a film that grows is crowded and rough. Energies are electronic, with no zero-point energy unless they say so. The slab is Mo18Si42, with its lowest 27 atoms held, in a cell of 1.07 nm² by 25 Å, with a dipole correction. Its k-mesh is 2×2 shifted for structures and 3×3 for energies, which are extrapolated from a Gaussian smearing of 0.2 eV. Each energy had a search for lower electronic states. rev-vdW-DF2's also tested for a magnet, and the other methods have spin only where it found one. Wavenumbers are with the slab held still, so by the reduced mass the stretch of a bond to one of its atoms is too low, by up to about half where that atom is much the lighter. Reactants and products are each at their lowest found, and apart, from runs that aren't among those timed here. Free molecules and solids were relaxed in rev-vdW-DF2 too, in cells and meshes of their own, and each method has one cutoff for them and the slab. Atoms count as bonded within 1.22 times the sum of their covalent radii plus 0.1 Å, and hollows of different stacking aren't told apart.", "search": "The learned potential PET-MAD began 18 scans and 40 guesses with the bonds half made, and refined the lowest, which it also tried at 24 other places. Another learned potential climbed from 32 copies of the lowest tops. DFT tried 3 of the lowest paths, and a lower one may exist. Moves between sites and conformers are taken to be faster than the step. One calculator jumped between all these structures, which is the likely cause of any warning on its trajectory's energy.", "known_errors": ["Against 15 barriers of small molecules on Ru, Rh, Ir and NiAl, derived from measurements (three are those of functionals that match molecular beams, one of them RPBE), the mean absolute error was 0.41 eV (46% of the mean size) in rev-vdW-DF2, 0.50 (55%) in r²SCAN+rVV10, 0.35 (39%) in optB88-vdW and 0.16 (18%) in RPBE. On average rev-vdW-DF2 put the 7 from the gas 0.56 eV (77%) too low, the 5 splittings on the surface 0.29 eV (31%) too low and the 3 recombinations 0.28 eV (22%) too high. In rev-vdW-DF2, 29 differences between them of over 0.2 eV (0.87 on average) were 58% off, and 86% had the right sign. So rev-vdW-DF2 missed our pass mark (0.2 eV and 25%, with differences under 50% off and 85% right in sign). RPBE met it. Trends between faces are barely tested. No measured case had a halogen, a precursor or a large ligand, or was on Mo or a silicide.", "A random 162 steps were searched again on PET-MAD alone, about three times as hard and from another seed. In rev-vdW-DF2 its top was over 0.1 eV lower (about 14% of a typical barrier) in 24, and that much higher in 11. Only 10 of the lower ones were converged saddles that lead to the products, and those were at most 0.5 eV lower.", "As a test of the program alone, VASP made r²SCAN+rVV10 single points on the same structures for 1099 steps of smaller fragments without spin. Its barriers differed from our DFT code's by a mean 0.004 eV (0.6% of their mean size), and by at most 0.03."], "outcome": "The top is a saddle that was converged on DFT's forces, with a negative curvature along its mode. DFT relaxations from its two sides gave the structures before and after it. Those could stop at 0.05 eV/Å, so either may be a shelf and no true minimum.", "top_above_the_reactants_eV": {"rev-vdW-DF2": 1.54, "r²SCAN+rVV10": 1.66, "optB88-vdW": 1.56, "RPBE": 1.62, "range": "0.12 eV, 8% of their mean size (0.12 eV without RPBE)"}, "top_above_the_free_molecule_eV": {"rev-vdW-DF2": 0.08, "r²SCAN+rVV10": -0.01, "optB88-vdW": 0.11, "RPBE": 1.1, "range": "1.11 eV, 342% of their mean size (0.12 eV without RPBE)", "signs": "too near zero to tell"}, "reaction_energy_eV": {"rev-vdW-DF2": 0.48, "r²SCAN+rVV10": 0.39, "optB88-vdW": 0.5, "RPBE": 0.94, "range": "0.55 eV, 95% of their mean size (0.11 eV without RPBE)", "signs": "agree"}, "rates": {"about": "By transition-state theory, at kT/h over the highest in free energy of the top and the two sides, with no tunnelling, diffusion or count of equivalent paths. Where two fragments meet, a constant is per site, and is to be multiplied by both coverages. The adsorbate's atoms vibrate harmonically on a rigid slab, with imaginary modes and those under 50 cm⁻¹ raised to that, which understates the entropy of what is loosely bound.", "°C": [200, 300, 400], "forward": {"rev-vdW-DF2_zero_point_change_to_the_top_eV": -0.19, "rev-vdW-DF2_prefactor_over_the_top_at_300_°C_per_s": "1.5e+13", "log10_rate_constant_per_s": {"rev-vdW-DF2": [-1.3, 1.3, 3.2], "r²SCAN+rVV10": [-2.6, 0.2, 2.2], "optB88-vdW": [-1.5, 1.1, 3.0], "RPBE": [-2.2, 0.6, 2.6], "range": [1.3, 1.1, 1.0], "range_without_RPBE": [1.3, 1.1, 1.0]}}, "backward": {"rev-vdW-DF2_zero_point_change_to_the_top_eV": -0.06, "rev-vdW-DF2_prefactor_over_the_top_at_300_°C_per_s": "1.7e+14", "log10_rate_constant_per_s": {"rev-vdW-DF2": [3.5, 5.4, 6.8], "r²SCAN+rVV10": [1.3, 3.6, 5.3], "optB88-vdW": [3.5, 5.4, 6.8], "RPBE": [7.5, 8.8, 9.7], "range": [6.2, 5.2, 4.4], "range_without_RPBE": [2.2, 1.8, 1.5]}}, "from_the_gas": {"about": "Of an ideal gas that is trapped at every collision, and then either leaves or takes this step, on 15 sites a nm².", "collisions_per_site_and_s_at_10_Pa": [9800.0, 8900.0, 8200.0], "log10_chance_per_collision": {"rev-vdW-DF2": [-4.5, -4.5, -4.4], "r²SCAN+rVV10": [-3.6, -3.7, -3.7], "optB88-vdW": [-4.9, -4.8, -4.7], "RPBE": [-15.5, -13.5, -12.1], "range": [11.9, 9.8, 8.4], "range_without_RPBE": [1.3, 1.1, 1.0]}}}, "in_rev-vdW-DF2": {"apart": {"cyclo[CH2CH2CH2CHCH]*": "C to 1 Si (×2)", "cyclo[CH2CH2CHCHCH]*": "C to 1 Si (×3)", "H*": "H to 1 Mo and 1 Si"}, "along_the_path": {"before": {"eV_against_the_top_on_the_structures_mesh": -0.53, "parting_C11–H13_Å": 1.1, "bonded": "C to 1 Si (×2)"}, "top": {"eV_against_the_top_on_the_structures_mesh": 0.0, "parting_C11–H13_Å": 1.4, "bonded": "C to 1 Si; H to 1 Si"}, "after": {"eV_against_the_top_on_the_structures_mesh": -0.54, "parting_C11–H13_Å": 2.87, "bonded": "C to 1 Si; H to 1 Si"}}, "at_the_top": {"bonds_to_the_slab_Å": {"C3–Si(s)": [2.0], "H13–Si(s)": [1.73]}, "own_bonds_Å": {"C1–C3": 1.47, "C3–C5": 1.55, "C5–C8": 1.55, "C1–C11": 1.4, "C8–C11": 1.53, "C11–H13": 1.4}, "bader_charge_e": -0.58, "bader_charges_e": {"C1": -0.06, "C3": -0.53, "C5": 0.04, "C8": 0.04, "C11": -0.06}, "work_function_eV": {"clean": 5.07, "with_it": 4.29}, "largest_move_of_a_slab_atom_Å": 0.32, "wavenumbers_cm-1": "798i 64 80 112 153 215 244 420 503 669 680 764 786 854 874 906 908 971 987 1020 1040 1059 1144 1185 1198 1233 1251 1269 1321 1418 1439 1458 2932 2944 2973 2987 2999 3048 3102", "structure_Å": "C1 0.00 0.00 2.24; H2 1.08 0.14 2.21; C3 -0.67 -1.27 1.90; H4 -0.15 -2.19 2.18; C5 -2.10 -1.13 2.48; H6 -2.13 -1.67 3.44; H7 -2.87 -1.58 1.83; C8 -2.32 0.39 2.68; H9 -3.10 0.79 2.02; H10 -2.62 0.62 3.72; C11 -0.95 1.02 2.38; H12 -0.68 1.99 2.80; H13 -1.14 1.46 1.07; Si(s) -0.71 -1.07 -0.09; Si(s) -1.75 1.29 -0.54"}}, "notes": ["No barrier was sought between the gas and its adsorbed state."], "run_times": ["a search for a fragment's poses with the learned potential PET-MAD (73 atoms): 549 s on 16 vCPUs (Intel Xeon).", "a search for a step's saddles with the learned potential PET-MAD (73 atoms): 1,395 s on 16 vCPUs (Intel Xeon).", "rev-vdW-DF2 search for a saddle and its ends in our DFT code, with the learned potential PET-MAD choosing the steps (73 atoms): 1,090 s on 16 vCPUs (Intel Xeon).", "rev-vdW-DF2 relaxation of a slab in our DFT code (60 atoms): 35 s on 16 vCPUs (Intel Xeon).", "rev-vdW-DF2 single point on a slab in our DFT code, with a search for lower electronic states, 3 runs (60 to 73 atoms): 21 to 490 s each on 16 vCPUs (AMD EPYC, Intel Xeon).", "r²SCAN+rVV10 single point on a slab in our DFT code, with a search for lower electronic states, 2 runs (60 to 73 atoms): 94 to 170 s each on 16 vCPUs (AMD EPYC, Intel Xeon).", "optB88-vdW single point on a slab in our DFT code, with a search for lower electronic states, 2 runs (60 to 73 atoms): 38 to 152 s each on 16 vCPUs (Intel Xeon).", "RPBE single point on a slab in our DFT code, with a search for lower electronic states, 2 runs (60 to 73 atoms): 33 to 44 s each on 16 vCPUs (Intel Xeon).", "searches for saddles and their ends with a learned potential, and not DFT (73 atoms): 23 s on one shared H100.", "rev-vdW-DF2 force constants of an adsorbate by finite differences in our DFT code, 3 runs (73 atoms): 486 to 811 s each on 16 vCPUs (Intel Xeon)."]}